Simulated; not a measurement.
{"formula": "PaZrN3", "space_group": "C2/m", "property": "Bader charges", "method": {"name": "r²SCAN, with Bader's analysis of the density", "program": "our DFT code", "known_error": "In our tests on over 100 crystals, our DFT code's and VASP's mean charges of an element differed by 0.01 e in the median, and by about 0.3 e at most, in perchlorates, where our DFT code's match a calculation with all the electrons."}, "notes": ["Sites are numbered by element in the order of the structure's list, and are given only where an element's atoms differ by 0.05 e or more.", "A Bader charge is not an oxidation state: in a salt it's usually smaller, and in an alloy it also counts how the atoms share the space.", "Our own script averages the atoms' charges, and gives any maximum of the density on a bond between two like atoms of a non-metal or metalloid to those atoms.", "The values leave out spin–orbit coupling.", "The remaining notes are on the crystal's structure and ground state.", "Few compounds of Pa have been made, so a missing competing phase is likelier than usual.", "The gap in r²SCAN is typically 20 to 30% too narrow, by our tests."], "structure": {"cell": {"a": 13.002, "b": 3.622, "c": 6.313, "beta": 117.77}, "sites": [["Pa", "4i", 0.1329, 0, 0.2846], ["Zr", "4i", 0.3818, 0, 0.207], ["N", "4i", 0.0641, 0, 0.8866], ["N", "4i", 0.2649, 0, 0.7887], ["N", "4i", 0.4145, 0, 0.5745]], "relaxed_in": "r²SCAN", "starting_structure": "a calculated one from the Alexandria database"}, "values": {"mean_charges_e": {"Pa": 2.54, "Zr": 2.36, "N": -1.64}, "charges_of_unlike_sites_e": {"N1": -1.61, "N2": -1.69, "N3": -1.61}, "mean_basin_volumes_Å3": {"Pa": 15.8, "Zr": 11.2, "N": 12.9}}, "ground_state": {"method": "r²SCAN", "program": "our DFT code", "energy_above_hull_meV_per_atom": 34, "magnetic_order": "none"}, "run_times": {"this_property": ["Our DFT code, r²SCAN single point with Bader charges (10 atoms, 288 k-points): 17 s on 4 vCPUs (AMD EPYC)."]}}